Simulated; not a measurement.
{"formula": "C5H6O4", "space_group": "P-1", "property": "effective masses", "method": {"name": "r²SCAN+rVV10 without spin–orbit coupling or phonons, as the bare bands' conductivity masses, averaged over each edge's carriers at 300 K", "program": "The DFT code and BoltzTraP2 26.3.1"}, "notes": ["A carrier's mass is the harmonic mean over directions.", "The distance to the next band is the least at one k-point, among the states within 0.1 eV of the edge.", "Coordinates of k are in the reciprocal axes of the conventional cell.", "The remaining notes are on the crystal's structure and ground state.", "In a crystal of molecules, the gap in r²SCAN+rVV10 was typically 35 to 45% narrower than by G₀W₀ in our tests."], "caution": "Some of these results are doubtful; see the notes after them.", "values": {"electron_mass_mₑ": 3.8, "electron_masses_by_direction_mₑ": {"at 19° from a": 1.7, "at 18° from [1−1−1]": 7.9, "at 11° from [11−1]": 13}, "electron_density_of_states_mass_mₑ": 7.0, "effective_density_of_conduction_states_at_300_K_per_cm3": 4.6e+20, "conduction_bottom_at": "near k = (0.58, 0.27, 0.21)", "distance_to_the_next_conduction_band_eV": 0.04, "hole_mass_mₑ": 7.0, "hole_masses_by_direction_mₑ": {"at 16° from [01−1]": 4.0, "at 11° from [111]": 7.4, "at 24° from [10−1]": 26}, "hole_density_of_states_mass_mₑ": 13, "effective_density_of_valence_states_at_300_K_per_cm3": 1.2e+21, "valence_top_at": "Γ", "distance_to_the_next_valence_band_eV": 0.0}, "structure": {"cell": {"a": 5.488, "b": 6.882, "c": 7.816, "alpha": 91.86, "beta": 68.05, "gamma": 80.61}, "sites": [["C", "2i", 0.0894, 0.4383, 0.1813], ["C", "2i", 0.1046, 0.7964, 0.1324], ["C", "2i", 0.166, 0.6241, 0.2316], ["C", "2i", 0.2716, 0.6319, 0.3602], ["C", "2i", 0.3552, 0.8011, 0.425], ["H", "2i", 0.125, 0.5366, 0.7903], ["H", "2i", 0.1359, 0.3202, 0.2598], ["H", "2i", 0.1981, 0.3891, 0.0338], ["H", "2i", 0.2423, 0.9364, 0.9237], ["H", "2i", 0.3086, 0.4986, 0.4238], ["H", "2i", 0.3894, 0.0702, 0.4104], ["O", "2i", 0.1254, 0.1124, 0.8204], ["O", "2i", 0.3073, 0.8271, -0.0124], ["O", "2i", 0.301, 0.9716, 0.3649], ["O", "2i", 0.4721, 0.7765, 0.5332]], "relaxed_in": "r²SCAN+rVV10", "starting_structure": "a measured one from the Crystallography Open Database"}, "ground_state": {"method": "r²SCAN+rVV10", "program": "dft", "energy_above_hull_meV_per_atom": 173, "magnetic_order": "none"}, "notes_on_the_results": {"notes": ["HSE06 puts the valence top near k = (0.43, 0.2, 0.66), so the holes' masses may differ from these.", "The remaining notes are on the crystal's structure and ground state.", "Its volume ends 10% smaller than in the measured structure from which it began. The calculation leaves out thermal and zero-point expansion.", "Learned potentials relaxed some other structures of this formula and put them higher, and DFT didn't calculate them, so one may still be lower."], "on_the_method": {"known_error": "We have no test on crystals of molecules or on bands as narrow as its electrons' and holes', whose masses depend strongly on the functional, and whose real carriers often hop as small polarons."}}, "run_times": {"this_property": ["r²SCAN+rVV10 single point with band energies, 6 runs (30 atoms, 45 k-points): from 7 s (bands at 267 k-points) to 20 s (bands at 306 k-points) on 16 vCPUs, summing to 78 s.", "BoltzTraP2, band interpolation and Boltzmann transport (30 atoms, 7 bands, 639 irreducible k-points): 9 s on 4 vCPUs (Intel Xeon).", "Together these used 21 vCPU-minutes."]}}